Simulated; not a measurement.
{"formula": "NaDyS2", "space_group": "R-3m", "property": "Raman spectrum", "method": {"name": "harmonic modes at Γ, from force constants, Born charges and Raman tensors by perturbation theory in r²SCAN, with Placzek's formula for a powder's areas at 532 nm and 300 K, off resonance", "program": "Our DFT code for the Raman tensors, 0.2.0 for the vibrations, the Born charges and the permittivity for the crystal's structure, with our own scripts for the modes, their symmetries and their areas", "known_error": "In our tests on 40 insulators, half of 110 measured Raman lines were met within 1.4%, and nine in ten within 7%; the line of largest area was the one that is measured strongest in 8 of 10 crystals (whose spectra we took from memory), and no efficiency was set against a measured one."}, "notes": ["Strongest means of largest area. Widths aren't calculated, and a narrow line may stand taller.", "Only a few kinds of bond are examined in naming a mode's motion, so it may also stretch others.", "Our tests of these vibrations against measurement had no crystal with a partly filled 4f shell in the core.", "The remaining notes are on the crystal's structure and ground state.", "Dy is calculated as trivalent, with its 4f electrons held in the core, so their moment and levels are left out. Its PAW file is pslibrary's, regenerated with an added f projector that was set by agreement with VASP.", "The gap in r²SCAN is usually too narrow, but the 4f levels that are left out, above all Pr's and Tb's, can really lie inside a wide gap, and make the real one narrower still."], "caution": "The crystal's structure or ground state is in some doubt; see the notes after the results.", "values": {"lines_allowed_by_symmetry": 2, "strongest_line_cm-1": 220, "strongest_line_percent_of_area": 69, "strongest_line_efficiency_1e-9_per_cm_per_sr": null, "total_efficiency_1e-9_per_cm_per_sr": null, "lines": [{"frequency_cm-1": 220, "symmetry": "Eg", "area_percent_of_strongest": 100, "kinetic_energy_and_motion": "S 100%; stretches Dy–S"}, {"frequency_cm-1": 281, "symmetry": "A1g", "area_percent_of_strongest": 44, "kinetic_energy_and_motion": "S 100%"}], "optical_modes_by_where_symmetry_allows_them": {"Raman": "A1g + Eg", "infrared": "2A2u + 2Eu"}, "mean_electronic_permittivity": 4.81}, "structure": {"cell": {"a": 3.969, "c": 19.847}, "sites": [["Na", "3a", 0, 0, 0], ["Dy", "3b", 0, 0, 0.5], ["S", "6c", 0, 0, 0.2427]], "relaxed_in": "r²SCAN", "starting_structure": "a calculated one from the Materials Project"}, "ground_state": {"method": "r²SCAN", "program": "our DFT code", "energy_above_hull_meV_per_atom": 0, "magnetic_order_without_4f_moments": "none"}, "notes_on_the_results": {"notes": ["A separate calculation of its harmonic spectrum, by frozen waves, found no imaginary mode at its own wavevectors.", "The structure was relaxed with older ones, and in this build has forces of up to 0.08 eV/Å. The vibrations, the Born charges and the permittivity have the older ones too. That build's file for Dy also holds the 4f electrons in the core, which may make the lines too weak, so their efficiencies have no value. It would give slightly different vibrations and structure, which could change the weaker lines' areas, but all the values are for the printed structure.", "The remaining notes are on the crystal's structure and ground state.", "Learned potentials relaxed some other structures of this formula and put them higher, and DFT didn't calculate them, so one may still be lower."]}, "run_times": {"this_property": ["Our DFT code, r²SCAN DFPT Γ-point phonons, permittivity and Born charges with their ground state (4 atoms, 108 k-points, 256-point k-mesh for the field's response in a reduced basis, 400-point k-mesh for the sum of the electric susceptibility): 2.3 min on 4 vCPUs (Intel Xeon).", "Our DFT code, r²SCAN DFPT Raman tensors and χ⁽²⁾ with their ground state (4 atoms, 4×4×4 k-mesh, further k-points of its own for the field's response): 26 s on 16 vCPUs (Intel Xeon).", "Together these used 16 vCPU-minutes."]}}